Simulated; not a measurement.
{"formula": "C15H18Cl2O", "space_group": "C2", "property": "spin–orbit splittings at the band edges", "method": {"name": "r²SCAN with spin–orbit coupling", "program": "dft", "known_error": "In our tests on 11 semiconductors with no atom heavier than tellurium, r²SCAN's split-off energies were typically 5% under the measured ones (in Carrier and Wei, arXiv:cond-mat/0403409), while its gaps are usually too narrow, and its spin splittings have had only one test against measurement (Sakano et al., arXiv:1205.3005)."}, "notes": ["The bands, and so the gap, were made self-consistent with spin–orbit coupling, with no atom moved.", "Coordinates of k are in the reciprocal axes of the conventional cell.", "The remaining notes are on the crystal's structure and ground state.", "In a crystal of molecules, the gap in r²SCAN+rVV10 was typically 35 to 45% narrower than by G₀W₀ in our tests."], "structure": {"cell": {"a": 18.097, "b": 7.14, "c": 10.613, "beta": 91.2}, "sites": [["C", "4c", 0.0236, 0.0022, 0.2053], ["C", "4c", 0.0255, 0.938, 0.3291], ["C", "4c", 0.0419, 0.5, 0.8485], ["C", "4c", 0.0732, 0.9304, 0.1195], ["C", "4c", 0.0773, 0.8041, 0.3666], ["C", "4c", 0.0959, 0.4016, 0.769], ["C", "4c", 0.1246, 0.7957, 0.1572], ["C", "4c", 0.1278, 0.7318, 0.2815], ["C", "4c", 0.1492, 0.3858, 0.3093], ["C", "4c", 0.1619, 0.3308, 0.8032], ["C", "4c", 0.1905, 0.945, 0.6862], ["C", "4c", 0.1819, 0.5838, 0.3256], ["C", "4c", 0.2013, 0.2375, 0.3633], ["C", "4c", 0.2231, 0.7483, 0.6971], ["C", "4c", 0.2443, 0.0885, 0.74], ["H", "4c", 0.0113, 0.4274, 0.153], ["H", "4c", 0.0166, 0.1071, 0.8235], ["H", "4c", -0.0132, 0.9939, 0.396], ["H", "4c", 0.0316, 0.6409, 0.8118], ["H", "4c", 0.0622, 0.5111, 0.9454], ["H", "4c", 0.0723, 0.9791, 0.0227], ["H", "4c", 0.0787, 0.7544, 0.4634], ["H", "4c", 0.0954, 0.3801, 0.3541], ["H", "4c", 0.1381, 0.9541, 0.7357], ["H", "4c", 0.1387, 0.3597, 0.2086], ["H", "4c", 0.1628, 0.7421, 0.0888], ["H", "4c", 0.179, 0.9794, 0.5871], ["H", "4c", 0.1852, 0.6476, 0.6532], ["H", "4c", 0.1776, 0.0981, 0.3496], ["H", "4c", 0.1928, 0.6054, 0.4267], ["H", "4c", 0.2075, 0.2603, 0.4652], ["H", "4c", 0.2284, 0.7085, 0.7969], ["H", "4c", 0.2527, 0.0645, 0.8412], ["O", "4c", 0.2137, 0.2768, 0.7243], ["Cl", "4c", 0.0715, 0.3905, 0.6096], ["Cl", "4c", 0.1876, 0.3294, 0.9643]], "relaxed_in": "r²SCAN+rVV10", "starting_structure": "a measured one from the Crystallography Open Database"}, "values": {"r²SCAN_gap_without_the_coupling_eV": 4.28, "r²SCAN_gap_with_the_coupling_eV": 4.28, "valence_top_at": "zone-boundary point k = (0, 0, 0.5)", "conduction_bottom_at": "near k = (0.08, 0.42, 0)", "valence_spin_splitting_meV": 0, "valence_spin_splitting_coefficient_α_eV_Å": "under 0.05", "conduction_spin_splitting_meV": 0}, "ground_state": {"method": "r²SCAN+rVV10", "program": "dft", "energy_above_hull_meV_per_atom": 156, "magnetic_order": "none"}, "notes_on_the_results": {"notes": ["Without the coupling, neither edge is a threefold level that lies clear of the other bands, so no split-off energy is given.", "Spins at the valence edge: the band's two branches lie within 1 meV of each other. Near the zone-boundary point k = (0, 0, 0.5) they have no splitting that is linear in k, or one with a coefficient under 0.05 eV Å.", "Spins at the conduction edge: the band's two branches lie within 1 meV of each other. The edge lies 0.162 Å⁻¹ from the zone-boundary point k = (0.5, 0.5, 0), where time reversal makes them meet, and 12 meV lower than the band there. That is more than the splitting, so the edge has been moved by something else, and no linear coefficient describes it.", "The remaining notes are on the crystal's structure and ground state.", "Its volume ends 8% smaller than in the measured structure from which it began. The calculation leaves out thermal and zero-point expansion."]}, "run_times": {"this_property": ["r²SCAN single point, 2 runs (72 atoms): 13 s (24 k-points) and 22 s (60 k-points) on 16 vCPUs (AMD EPYC).", "r²SCAN single point with band energies, 3 runs (72 atoms, 24 k-points): from 20 s (bands at 17 k-points) to 35 s (bands at 49 k-points) on 16 vCPUs (AMD EPYC), summing to 81 s.", "r²SCAN+SOC single point with band energies (72 atoms, 24 k-points, with a search for the band edges over many further k-points): 1.9 min on 16 vCPUs (AMD EPYC).", "Together these used 61 vCPU-minutes."]}}